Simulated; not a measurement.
{"formula": "SrAu3Zn2", "space_group": "P6/mmm", "property": "Bader charges", "method": {"name": "r²SCAN, with Bader's analysis of the density", "program": "our DFT code", "known_error": "In our tests on over 100 crystals, our DFT code's and VASP's mean charges of an element differed by 0.01 e in the median, and by about 0.3 e at most, in perchlorates, where our DFT code's match a calculation with all the electrons."}, "notes": ["A Bader charge is not an oxidation state: in a salt it's usually smaller, and in an alloy it also counts how the atoms share the space.", "Our own script averages the atoms' charges, and gives any maximum of the density on a bond between two like atoms of a non-metal or metalloid to those atoms.", "Electrons between the atoms, as in an electride, count as an atom's unless the density has a maximum there.", "The values leave out spin–orbit coupling."], "values": {"mean_charges_e": {"Sr": 1.46, "Au": -0.74, "Zn": 0.37}, "mean_basin_volumes_Å3": {"Sr": 19.6, "Au": 24.5, "Zn": 13.9}}, "structure": {"cell": {"a": 5.868, "c": 4.055}, "sites": [["Sr", "1a", 0, 0, 0], ["Au", "3g", 0.5, 0, 0.5], ["Zn", "2c", "1/3", "2/3", 0]], "relaxed_in": "r²SCAN", "starting_structure": "a calculated one from the Alexandria database"}, "ground_state": {"method": "r²SCAN", "program": "our DFT code", "energy_above_hull_meV_per_atom": 54, "magnetic_order": "none"}, "notes_on_the_results": {"notes": ["The remaining notes are on the crystal's structure and ground state.", "Another structure of this formula, one from Alexandria in space group Cmcm, lies 46 meV per atom below the crystal.", "Spin–orbit coupling takes the ground state's density of states at the Fermi level from 0.33 to 0.40 per eV per atom."]}, "run_times": {"this_property": ["Our DFT code, r²SCAN single point with Bader charges (6 atoms, 972 k-points): 19 s on 4 vCPUs (Intel Xeon)."]}}